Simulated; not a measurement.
{"formula": "Y2PdAl", "space_group": "P4/mmm", "property": "orbital make-up of the electronic states", "method": {"name": "r²SCAN, with Löwdin's projections of the states", "program": "our DFT code", "known_error": "In our tests on 61 crystals, our DFT code and VASP agreed within 0.05 eV on a centre and 1 point on a share nine times in ten, but another choice of orbitals often changes a share by 10 to 60% of itself, and typically moves a centre by 0.1 eV, or by 0.3 for an early metal's d and 0.7 for a metal's p."}, "notes": ["Our DFT code projects the states on free atoms' orbitals, made orthogonal by Löwdin's method, and our own script averages over energy, so counts and shares are approximate.", "A shell's centre is the mean energy of the middle 80% of its filled states, over all its element's atoms, and its marks are the means around their 10% and 90% points. Its count includes its share of the bonds, so a formally empty shell has one too.", "Energies are from the Fermi level, and states are counted down to −12 eV, or −17 for Y 4d and Al 3p. A shell may have gaps between its marks, so its centre is a mean and needn't be a level. Weight in a distant band can pull a mark far out, and the centre too.", "Densities of states are of both spins, and are converged to about 5%, except beside narrow peaks and in dips. Those at the Fermi level are averaged over about 0.1 eV, so beside a steep edge they take in its tail.", "The rest of the states lies in shells that aren't named, such as most elements' outer s, or in no orbital, as between the atoms. Most metals' empty p shells aren't projected on, so their neighbours' counts and shares take in part of that weight.", "The d shell of Y is wide enough to take in part of the neighbours' states, so its weight in the filled states and at the Fermi level can be too high."], "values": {"filled_shells": {"Y 4d": {"electrons_per_atom": 2.1, "centre_eV": -2.17, "lower_mark_eV": -4.6, "upper_mark_eV": -0.4}, "Pd 4d": {"electrons_per_atom": 9.3, "centre_eV": -3.38, "lower_mark_eV": -4.0, "upper_mark_eV": -2.5}, "Al 3p": {"electrons_per_atom": 2.3, "centre_eV": -2.09, "lower_mark_eV": -4.7, "upper_mark_eV": -0.5}}, "states_at_the_fermi_level_per_eV_per_atom": 0.49, "mean_states_per_eV_per_atom_in_ranges_from_the_fermi_level": {"−1.5 to 0 eV": 0.53, "−0.3 to 0 eV": 0.48, "0 to 0.3 eV": 0.49, "0 to 1.5 eV": 0.78}, "shares_at_the_fermi_level_percent": {"Y 4d": 56, "Al 3p": 21, "Pd 4d": 10, "the rest": 12}, "states_at_the_fermi_level_per_eV_per_atom_of_its_element": {"Y 4d": 0.55, "Pd 4d": 0.2, "Al 3p": 0.41}}, "structure": {"cell": {"a": 3.55, "c": 7.144}, "sites": [["Y", "2g", 0, 0, 0.2379], ["Pd", "1c", 0.5, 0.5, 0], ["Al", "1d", 0.5, 0.5, 0.5]], "relaxed_in": "r²SCAN", "starting_structure": "a calculated one, made by putting other elements into a structure from the Materials Project or the Crystallography Open Database and relaxing it with the learned potential PET-OMat"}, "ground_state": {"method": "r²SCAN", "program": "our DFT code", "energy_above_hull_meV_per_atom": 45, "magnetic_order": "none"}, "notes_on_the_results": {"notes": ["Within 1.5 eV of the Fermi level the density of states, per eV and atom and averaged over about 0.1 eV, is highest (1.10) at +1.15 eV. Within 1.5 eV of the Fermi level it is lowest (0.43) at −1.25 eV."]}, "run_times": {"this_property": ["Our DFT code, r²SCAN single point with density of states (4 atoms, 500 k-points, 3,249-point k-mesh for the density of states): 15 s on 4 vCPUs (AMD EPYC)."]}}